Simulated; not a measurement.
{"formula": "Tl2AuBr5", "space_group": "C2/m", "property": "refractive index and optical absorption", "method": {"name": "r²SCAN+rVV10 by independent particles, moved to HSE06's gap, without excitons, local fields, phonons or spin–orbit coupling", "program": "dft", "known_error": "In our tests on 54 crystals with direct gaps over 1.2 eV, it missed the refractive index measured below the gap by 3% on average, while Abbe numbers were about a quarter too high, and absorption near the edge was often only half the measured."}, "notes": ["If p, d or f levels of Tl and Au form a band edge, spin–orbit coupling mixes them, which can shrink the spread between polarisations.", "The onsets share the error of HSE06's gap. In our tests on 150 semiconductors to which it gave 1 to 4 eV, HSE06 missed the measured gap by 0.3 eV on average, and was up to about 1 eV too narrow in ionic ones.", "In our tests on five halides of Tl or Pb, HSE06's gap with the coupling was 0.4 to 1.0 eV narrower than the measured one.", "Coordinates of k are in the reciprocal axes of the conventional cell."], "caution": "The crystal's structure or ground state is in some doubt; see the notes after the results.", "values": {"refractive_index_at_long_wavelengths": 2.66, "electronic_permittivity": 7.23, "refractive_index_at_589_nm": 3.11, "refractive_index_at_589_nm_by_polarisation": {"nearly perpendicular to the bc plane": 2.13, "along b": 3.41, "at 7° from c": 3.77}, "birefringence_at_long_wavelengths": 0.964, "birefringence_at_589_nm": 1.635, "abbe_number": null, "onset_of_direct_absorption_at_1_per_μm_eV": 1.57, "onset_above_band_gap_eV": 0.17, "onset_of_direct_absorption_at_10_per_μm_eV": 1.68, "direct_absorption_at_589_nm_per_μm": 34, "efficiency_of_an_ideal_solar_cell_0.5_μm_thick_by_direct_absorption_percent": 26.8}, "structure": {"cell": {"a": 9.498, "b": 9.207, "c": 7.265, "beta": 128.47}, "sites": [["Tl", "4i", 0.2938, 0, 0.7112], ["Au", "2a", 0, 0, 0], ["Br", "2d", 0, 0.5, 0.5], ["Br", "8j", 0.0047, 0.19, 0.7651]], "relaxed_in": "r²SCAN+rVV10", "starting_structure": "a calculated one from the Alexandria database"}, "ground_state": {"method": "r²SCAN+rVV10", "program": "dft", "energy_above_hull_meV_per_atom": 20, "magnetic_order": "none"}, "notes_on_the_results": {"notes": ["Every transition is moved up by 0.47 eV, which makes the least direct gap 1.57 eV, as in HSE06. The band gap in HSE06 is 1.41 eV, and without phonons nothing is absorbed between the two.", "The transition across r²SCAN+rVV10's least direct gap, at the zone-boundary point k = (0.5, 0.5, −0.5), is allowed: its Kane energy 2|p|²/m is 2.03 eV, as a mean over polarisations.", "Some polarisation reaches 1 per μm at 1.57 eV, and at 1.98 eV all of them do, a spread of 0.41 eV. The first polarisation lies along b and the last nearly perpendicular to the bc plane, 90° apart.", "Up to 9 eV, the mean ε₂, smoothed by 0.1 eV, has peaks of 12 at 2.1 eV, 7.6 at 5.2 eV and 4.3 at 8.6 eV.", "Light of 589 nm lies above the direct gap, so the index there is the real part of a complex one, which we haven't tested and which can change fast with the wavelength. The mean index doesn't rise from 656 nm to 486, where it is 3.45 and 1.62, so it has no Abbe number.", "The mean indices, the absorption, its onsets and the efficiency are from n and k averaged over the three principal polarisations, whose permittivities are the eigenvalues of the complex tensor. The electronic permittivity is the mean of those eigenvalues in the static limit, and so needn't be the mean index squared. At 589 nm the three polarisations have indices of 2.14, 3.41 and 3.78, and coefficients 4πk/λ of 1.1, 49 and 53 per μm. The principal polarisations aren't all linear here, so their indices differ from those of linear ones, which give the birefringence. The onsets that are given for single polarisations are for linear ones, which needn't be these. Where the polarisations differ much, a real film or powder can be far from their mean, depending on its grains' size and orientation.", "Sunlight (AM1.5G) offers 32.6 mA/cm² above the band gap of 1.41 eV, of which a film 500 nm thick on a mirror, with no reflection at its front, absorbs 26.3 by direct transitions. With only the radiative loss of a perfect absorber with that gap, a film's efficiency would be 26.8%.", "The remaining notes are on the crystal's structure and ground state.", "In our tests on compounds of Rh, Ir, Pd, Pt or Au with oxygen or a halogen, so narrow a gap in r²SCAN+rVV10 was typically 45 to 65% narrower than HSE06's, which may itself be too wide."]}, "run_times": {"this_property": ["HSE06 single point with band energies (8 atoms, 60 k-points, bands at 8 k-points): 23 s on 16 vCPUs (Intel Xeon).", "r²SCAN+rVV10 single point with independent-particle optics (8 atoms, 60 k-points, 84 bands, k·p interpolation between the k-points): 61 s on 4 vCPUs (Intel Xeon).", "r²SCAN+rVV10 single point with independent-particle optics (8 atoms, 60 k-points, 1 k-point for the optics, 14 empty bands): 23 s on 4 vCPUs (Intel Xeon).", "Together these used 12 vCPU-minutes."]}}